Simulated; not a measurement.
{"formula": "WF5", "space_group": "C2/c", "property": "relaxed structure and formation energy", "method": {"name": "r²SCAN+U+rVV10 (U = 3 eV on W)", "program": "dft", "known_error": "On oxides and halides with a U in our tests, it missed measured formation enthalpies by 0.03 eV per atom and volumes by 2% on average; but in 131 F-rich crystals, r²SCAN+rVV10, mostly without a U, made every volume smaller than the measured one, by 6% on average. Its competing phases and elements may have used any of our builds. Put on one zero, their energies agreed within 0.13 meV per atom in nine of ten, but about one magnetic run in fifty ended in another state."}, "notes": ["The values with spin–orbit coupling rest on a further run, with no atom moved and the spins started along c. All the others leave it out.", "The hull is built from a list of measured and predicted phases of these elements, in the same method. Most of those were relaxed by a learned potential and then loosely by DFT, which in a few left the potential's cell as it was.", "The energies of the metals with a U, and of O₂, F₂ and Cl₂, each have a shift that is fitted to measured formation enthalpies.", "In our tests on fluorides of Cr and Co, the method favoured the metal's higher valence by about 0.2 eV per metal atom, which bears on the energy above the hull.", "A label such as F1 counts that element's sites, in the structure's order.", "The formation energy is relative to W's fitted energy and F₂'s fitted energy.", "The formation energy isn't corrected for spin–orbit coupling.", "The magnetic orders were compared without spin–orbit coupling, which is strong on W, and can change which is lowest.", "r²SCAN+U+rVV10 can choose the wrong magnetic order, or give one to a crystal that really has none.", "A U can give moments to a compound with one d electron that really has none, as it does the metal SrVO₃, and VO₂, whose ions really pair."], "caution": "Some of these results are doubtful; see the notes after them.", "structure": {"cell": {"a": 9.582, "b": 4.77, "c": 7.531, "beta": 113.71}, "sites": [["W", "4a", 0, 0, 0], ["F", "4e", 0, 0.1538, 0.25], ["F", "8f", 0.0956, 0.3183, 0.9558], ["F", "8f", 0.1934, 0.1394, 0.6391]], "relaxed_in": "r²SCAN+U+rVV10 (U = 3 eV on W)", "before_relaxation": {"source": "a calculated one from the Materials Project", "space_group": "C2/c", "cell": {"a": 8.442, "b": 6.011, "c": 7.873, "beta": 115.92}, "sites": [["W", "4a", 0, 0, 0], ["F", "4e", 0, 0.0616, 0.25], ["F", "8f", 0.0781, 0.2856, 0.9891], ["F", "8f", 0.2375, 0.0867, 0.6311]]}}, "values": {"formation_energy_eV_per_atom": -2.681, "energy_above_hull_meV_per_atom": 56, "band_gap_eV": 1.74, "gap_is_direct": false, "least_direct_gap_eV": 1.8, "density_g_per_cm3": 5.88, "volume_Å3_per_atom": 13.13, "magnetic_order": "ferromagnetic", "kind_of_order_is_decided_in_this_method": false, "net_moment_μB_per_formula_unit": 1.0, "band_gap_with_spin_orbit_eV": 1.73, "dimensions_of_bonding": 1, "is_polar": false, "nearest_neighbours_Å": {"W–F": 1.85}, "neighbours": {"W": "6 F (2 at 1.85, 2 at 1.87 and 2 at 2.02 Å) [WF₆ octahedron, angles 87 to 93°]", "F1": "2 W at 2.02 Å (137° apart)", "F2": "1 W at 1.87 Å", "F3": "1 W at 1.85 Å"}, "shortest_distances_of_other_pairs_Å": {"W–W": 3.77}, "lowest_mixture_of_other_formulas": [{"formula": "WF6", "space_group": "Pnma", "share_of_atoms": 0.778, "formation_energy_eV_per_atom": -2.804, "structure_is_from": "the Materials Project"}, {"formula": "WF3", "space_group": "R-3c", "share_of_atoms": 0.222, "formation_energy_eV_per_atom": -2.501, "structure_is_from": "our own calculations"}], "energy_above_that_mixture_meV_per_atom": 56}, "measured": ["Measured on WF5 (C2/m): formation enthalpy -1457 kJ/mol (alkaline hydrolysis calorimetry).", "Measured on WF5 (C2/m): formation enthalpy -1457 kJ/mol, or -2.517 eV/atom (alkaline hydrolysis calorimetry)."], "notes_on_the_results": {"notes": ["DFT reaches this structure both by itself and after a learned potential has taken the relaxation's first steps. No distortion of lower symmetry was looked for, except any that an order of spins or orbitals brings, so the crystal may be unstable against one.", "Another state ties with parallel spins, which are shown by convention.", "The crystal's relaxation moved far from the starting structure.", "Through its 6 F, W shares corners with 2 W (W–F–W 137°).", "The strongest bonds, judged by their lengths, form chains, and the shortest contact between those is F–F at 2.79 Å.", "Another structure of this formula, one built by analogy with a form of MoF₅, in space group C2/m, lies 53 meV per atom below the crystal. That structure has a formation energy of −2.733 eV per atom and 13.4 Å³ per atom, and is listed with 24 atoms in its primitive cell. On its own mesh of k-points, that structure's gap is 2.2 eV in r²SCAN+U+rVV10 (a full calculation may find another magnetic order, and a gap that differs by about 1 eV).", "The magnetic order is undecided, since the lowest states are too close to rank with confidence.", "The gap depends on the order: in r²SCAN+U+rVV10 and on the same k-points, another state, with opposed spins and no net moment, has a gap that is 0.06 eV wider.", "Occupations of the d shells' natural orbitals, out of 1 for each spin, with U = 3 eV on W: W, majority 0.97, 0.34, 0.30, 0.26, 0.24 and minority 0.33, 0.27, 0.25, 0.23, 0.18.", "The electrons with a U may settle in several states, and this is the lowest that a search found in this cell.", "The band gap is indirect, from a point near k = (0.46, 0.03, −0.27) to the zone-boundary point k = (0.5, 0.5, 0). Both edges of the gap belong to the majority spin. The least direct gap within one spin lies at Γ. Here k is in the reciprocal axes of the conventional cell.", "The gap in r²SCAN+U+rVV10 may be too narrow, but a U on Mo or W can also open a gap in a crystal that is really a metal."]}, "run_times": {"relaxation_and_ground_state": ["r²SCAN+U+rVV10 single point, 6 runs (12 atoms, spin-polarised): from 5 s (30 k-points, light settings) to 20 s (60 k-points) on 4 vCPUs, summing to 62 s.", "r²SCAN+U+rVV10 search for the lowest filling of the orbitals, 3 runs (12 atoms, spin-polarised, light settings): from 30 s (18 k-points) to 79 s (16 k-points) on 4 vCPUs, summing to 3.0 min.", "r²SCAN+U+rVV10 relaxation, 2 runs (12 atoms, spin-polarised): 64 s (60 k-points, 21 steps) and 89 s (45 k-points, 10 steps) on 4 vCPUs.", "r²SCAN+U+rVV10 relaxation, 3 runs (12 atoms, spin-polarised, 2 steps): from 4 s (60 k-points) to 33 s (240 k-points) on 16 vCPUs, summing to 42 s.", "r²SCAN+U+rVV10 single point, 4 runs (12 atoms, light settings): from 6 s (60 k-points) to 11 s (72 k-points, spin-polarised) on 4 vCPUs (AMD EPYC), summing to 38 s.", "r²SCAN+U+rVV10 single point, 14 runs (spin-polarised, light settings): from 6 s (24 atoms, 36 k-points) to 21 s (24 atoms, 96 k-points) on 16 vCPUs (AMD EPYC), summing to 2.5 min.", "r²SCAN+U+rVV10 relaxation (24 atoms, 120 k-points, spin-polarised, 2 steps): 20 s on 16 vCPUs (AMD EPYC).", "r²SCAN+U+rVV10 single point with band energies (12 atoms, 240 k-points, bands at 113 k-points, spin-polarised): 18 s on 16 vCPUs (AMD EPYC).", "r²SCAN+U+rVV10 single point with band energies, 2 runs (12 atoms, spin-polarised): 14 s (48 k-points, bands at 18 k-points) and 20 s (240 k-points, bands at 37 k-points) on 4 vCPUs (Intel Xeon 6975P-C).", "r²SCAN+U+rVV10+SOC single point with band energies (12 atoms, 48 k-points, bands at 18 k-points): 48 s on 16 vCPUs (Intel Xeon).", "Together these used 1.7 vCPU-hours."]}}